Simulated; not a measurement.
{"formula": "Ba2YFeO6", "space_group": "Fm-3m", "property": "dielectric response", "method": {"name": "r²SCAN+U (U = 2.5 eV on Fe) finite displacements for the vibrations and the Born charges, by forces and Berry phases, and HSE06 perturbation theory for the electronic permittivity, at 0 K, in its magnetic order and averaged over that order's domains", "program": "dft", "known_error": "In our tests of this method on magnetic insulators in which HSE06 gave a value, most of them with a U, the electronic permittivity was typically 5% from the measured one (12 crystals, whose mean errors reached 10%), and the static one typically 7% (15, many measured at room temperature, whose mean errors reached 21%)."}, "notes": ["Perturbation theory here doesn't take r²SCAN with spin, so the electronic permittivity is HSE06's, on the same structure.", "The indices and the reflectance, at normal incidence, hold well below the gap and above the vibrations, and the polarisability is by Clausius and Mossotti's relation.", "Tensors have x along a and y in the plane of a and b, and a Born tensor is that of the atom at its site's listed position, with a row for each direction of the field.", "The listed frequencies are harmonic, at Γ and transverse, with each degenerate set given once. Stability away from Γ wasn't calculated.", "The remaining notes are on the crystal's structure and ground state.", "In our tests on oxides, the gap in r²SCAN with a U missed measured ones by 0.5 eV on average, and was about as often too wide as too narrow.", "r²SCAN+U can choose the wrong magnetic order, or give one to a crystal that really has none."], "caution": "Some of these results are doubtful; see the notes after them.", "structure": {"cell": {"a": 8.201}, "sites": [["Ba", "8c", 0.25, 0.25, 0.25], ["Y", "4a", 0, 0, 0], ["Fe", "4b", 0.5, 0.5, 0.5], ["O", "24e", 0.2708, 0, 0]], "relaxed_in": "r²SCAN+U (U = 2.5 eV on Fe)", "starting_structure": "a calculated one from the Alexandria database"}, "values": {"static_permittivity": 25.3, "electronic_permittivity": 5.84, "ionic_permittivity": 19.4, "refractive_index": 2.42, "principal_refractive_indices": [2.417, 2.417, 2.417], "birefringence": 0.0, "reflectance_below_the_gap": 0.172, "electronic_polarisability_Å3_per_formula_unit": 20.3, "static_permittivity_tensor": [[25.3, 0, 0], [0, 25.3, 0], [0, 0, 25.3]], "electronic_permittivity_tensor": [[5.84, 0, 0], [0, 5.84, 0], [0, 0, 5.84]], "born_charges_e": [{"site": "Ba", "mean": 2.72}, {"site": "Y", "mean": 5.81}, {"site": "Fe", "mean": 4.6}, {"site": "O", "mean": -2.64, "tensor": [[-4.71, 0, 0], [0, -1.61, 0], [0, 0, -1.61]]}], "infrared_active_frequencies_cm-1": [140, 223, 400, 504], "permittivity_that_each_adds": [4.63, 10.6, 1.64, 2.54], "other_optical_frequencies_cm-1": [118, 129, 274, 394, 459, 695], "highest_polar_longitudinal_frequency_cm-1": 667}, "ground_state": {"method": "r²SCAN+U", "program": "dft", "energy_above_hull_meV_per_atom": 13, "magnetic_order": "antiferromagnetic"}, "notes_on_the_results": {"notes": ["Of the 19.4 that the ions add to the mean permittivity, 10.6 comes from the vibration at 223 cm⁻¹ (kinetic energy 61% Y and 36% O), 4.63 from that at 140 cm⁻¹ (47% Ba, 23% O, 18% Y and 13% Fe) and 2.54 from that at 504 cm⁻¹ (96% O). The polar vibrations' mean frequency, weighted by what each adds and taken over inverse squares, is 204 cm⁻¹.", "The lowest optical vibration's kinetic energy is 100% Ba, and the highest one's 100% O.", "Where the gap without exact exchange is narrow or closed, as it is here, HSE06's electronic permittivity can be far off.", "Whether it has a gap depends on its magnetic state, since it is a metal in at least one other that was tried.", "The structure's symmetry forbids piezoelectricity.", "For comparison, the crystal was relaxed again and calculated wholly in PBEsol, with a U of 3.5 eV on Fe. Its volume there is 2.3% smaller. Its gap on the k-mesh is then 0.96 eV. That gives a mean electronic permittivity of 7.09 and a static one of 28.4, with the lowest vibration at 113 cm⁻¹. That relaxation, and any run in PBEsol with phonons or Berry phases, count in this record's times, but not in its values.", "The remaining notes are on the crystal's structure and ground state.", "In rougher runs, whose k-points may differ, another magnetic order lies only 0.7 meV per Fe above the one that is given, and has a gap in r²SCAN+U that is about 0.5 eV wider."]}, "run_times": {"this_property": ["r²SCAN+U finite-difference Γ-point phonons with their ground state (20 atoms, 96 k-points, spin-polarised): 2.5 min on 16 vCPUs (AMD EPYC).", "r²SCAN+U single point with Berry-phase polarisation, 13 runs (20 atoms, 245 k-points, spin-polarised): 8 to 80 s each on 16 vCPUs, summing to 6.9 min.", "HSE06 single point (20 atoms, 36 k-points, spin-polarised): 61 s on 16 vCPUs (Intel Xeon).", "HSE06 DFPT permittivity and Born charges with their ground state (20 atoms, 36 k-points, further k-points of its own for the field's response, spin-polarised): 15 min on 32 vCPUs (Intel Xeon).", "PBEsol+U single point, 2 runs (20 atoms, spin-polarised): 11 s (36 k-points) and 22 s (150 k-points) on 4 vCPUs (AMD EPYC).", "PBEsol+U single point (20 atoms, 256 k-points, spin-polarised): 14 s on 16 vCPUs (AMD EPYC).", "PBEsol+U relaxation (20 atoms, 64 k-points, spin-polarised, 5 steps): 9 s on 16 vCPUs (AMD EPYC).", "PBEsol+U single point with band energies (20 atoms, 150 k-points, bands at 63 k-points, spin-polarised): 15 s on 16 vCPUs (AMD EPYC).", "PBEsol+U single point with band energies (20 atoms, 150 k-points, bands at 6 k-points, spin-polarised): 23 s on 4 vCPUs (AMD EPYC).", "PBEsol+U DFPT Γ-point phonons, permittivity and Born charges with their ground state (20 atoms, 96 k-points, 245-point k-mesh for the density and further k-points of its own for the field's response, spin-polarised): 3.5 min on 16 vCPUs (Intel Xeon).", "Together these used 12 vCPU-hours."]}}